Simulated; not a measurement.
{"formula": "LuFeO3", "space_group": "Pnma", "property": "relaxed structure and ground state", "method": {"name": "rVV10", "program": "VASP 6.6.1", "in_general": "The crystal is relaxed with density functional theory in VASP, a plane-wave PAW code, using rVV10, a nonlocal van der Waals functional, with spin. DFT starts from a learned potential's guess (PET-MAD or PET-OMat) where that lies near the starting structure, and from the starting structure too where the guess goes far. A few collinear magnetic orders are tried wherever a moment survives, and the relaxation keeps the starting symmetry unless such an order lowers it. All this is at 0 K, for perfectly ordered crystals, without zero-point energy, spin–orbit coupling or a Hubbard U. VASP gives the energies, forces and stresses, and our own optimiser moves the atoms and the cell, with the stress corrected for the finite cutoff.", "caveats": ["This functional's exchange is a GGA's, which makes a magnetic insulator's gap far too narrow, or closes it. In our test rev-vdW-DF2 gave NiCl₂ 1.0 eV, where HSE06 gave 4.2."]}, "notes": ["This functional's exchange is a GGA's, which makes a magnetic insulator's gap far too narrow, or closes it. In our test rev-vdW-DF2 gave NiCl₂ 1.0 eV, where HSE06 gave 4.2."], "structure": {"cell": {"a": 5.644, "b": 7.624, "c": 5.238}, "sites": [["Lu", "4c", 0.0754, 0.25, 0.4776], ["Fe", "4a", 0, 0, 0], ["O", "4c", 0.4535, 0.25, 0.6236], ["O", "8d", 0.1911, 0.5622, 0.6891]], "relaxed_in": "rVV10", "starting_structure": "a measured one from the Crystallography Open Database", "before_relaxation": {"space_group": "Pnma", "cell": {"a": 5.547, "b": 7.565, "c": 5.213}, "sites": [["Lu", "4c", 0.0715, 0.25, 0.48], ["Fe", "4a", 0, 0, 0], ["O", "4c", 0.4539, 0.25, 0.6199], ["O", "8d", 0.1929, 0.5621, 0.6893]]}}, "values": {"volume_Å3_per_atom": 11.27, "density_g_per_cm3": 8.22, "formation_energy_eV_per_atom": -2.571, "band_gap_eV": 0.48, "least_direct_gap_eV": 0.48, "magnetic_order": "antiferromagnetic", "net_spin_moment_μB_per_formula_unit": 0.0, "largest_atomic_spin_moment_μB": 3.48}, "measured": ["Measured at an unlisted temperature: a = 5.547 Å, b = 7.565 Å and c = 5.213 Å (Marezio et al., Acta Crystallographica B 26, 2008, 1970; COD 2107090). The relaxed volume is 3.0% larger. In the measured cell, the relaxed fractional coordinates put every atom within 0.03 Å of its measured place."], "notes_on_the_results": {"notes": ["Relaxed LuFeO₃: space group Pnma, 20 atoms in the primitive cell, 11.27 Å³ per atom, 8.22 g/cm³", "Neighbours: Lu has 8 O at 2.20 to 2.71 Å [1 more O at 3.22 Å]. Fe has 6 O (2 at 2.01, 2 at 2.03 and 2 at 2.06 Å) [FeO₆ octahedron]. O1 has 2 Fe at 2.03 Å and 2 Lu at 2.20 and 2.27 Å. O2 has 2 Fe at 2.01 and 2.06 Å and 3 Lu (1 at 2.25, 1 at 2.46 and 1 at 2.71 Å). The shortest Lu–Fe distance is 3.06 Å, Lu–Lu 3.69 Å and Fe–Fe 3.81 Å.", "Formation energy: −2.571 eV per atom, from hcp Lu (space group P6_3/mmc), ferromagnetic bcc Fe (space group Im-3m) and O₂ molecules.", "Magnetism: antiferromagnetic, with no net moment. Spins are opposed in all of the Fe–Fe pairs at 3.81 Å and in all at 3.85 Å. The spins form alternating (110) layers, 2.3 Å apart. The pairs that O bridges at over 140° are Fe–O–Fe at 3.85 Å (142°), all opposed. The moments within atomic spheres, whose radii are about 0.4 of each atom's shortest bond and so grow with it, are Fe ±3.48 μB.", "This is the lowest state found from 30 collinear starts. On one structure close to the final one, rougher runs with fewer k-points give the states these energies in meV per Fe, by the share of Fe–Fe pairs that are opposed: this order (all at 3.81 Å and all at 3.85 Å), −200; none at 3.81 Å and all at 3.85 Å, −113; half at 3.81 Å and half at 3.85 Å, −52; none at 3.81 Å and half at 3.85 Å, −43; parallel (2.6 μB on Fe), 0. With each relaxed and with the full k-points, this state lies 128 meV per Fe below parallel spins. The list leaves out further states, from −35 up. In the list, the states at −113, −52, −43 and 0 are metals.", "Band gap (rVV10): 0.48 eV, direct, at the zone-boundary point k = (0, 0.5, 0.5). Here k is in the reciprocal axes of the conventional cell."]}, "run_times": {"this_calculation": ["VASP, rVV10 single point, 38 runs: from 1.8 min (20 atoms, 72 k-points, light settings) to 2.0 h (40 atoms, 32 k-points, spin-polarised, light settings) on 32 vCPUs, summing to 9.5 h.", "The learned potential PET-OMat, finite-difference Hessian to precondition DFT's relaxation, 7 runs (20 atoms): 8 to 18 s each on 4 vCPUs, summing to 86 s.", "VASP, rVV10 relaxation, 7 runs (20 atoms, spin-polarised): from 8.9 min (48 k-points, 3 steps) to 3.3 h (96 k-points, 15 steps) on 32 vCPUs, summing to 6.3 h.", "VASP, rVV10 single point with band energies (20 atoms, 96 k-points, bands at 194 k-points, spin-polarised): 39 min on 32 vCPUs (AMD EPYC).", "Together these used 528 vCPU-hours."]}}